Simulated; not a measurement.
{"formula": "Li2Pb3ThTe6", "space_group": "C2/m", "property": "electric field gradients and quadrupole couplings", "method": {"name": "r²SCAN+rVV10", "program": "dft", "known_error": "In our tests on 74 crystals, 83 quadrupole couplings of various elements lay typically 10% from the measured ones, and within 25% four times in five, though small ones can be far off."}, "notes": ["The gradients are for atoms at rest. Vzz is the tensor's principal value of largest size. A coupling is the size of eQVzz/h, for the isotope's tabulated quadrupole moment Q (Stone, IAEA, INDC(NDS)-0833, 2021). A site's number counts its element's sites in the structure's order.", "Spin–orbit coupling is left out, which can move the gradients at and beside Pb, Th and Te. In our tests it moved some heavy elements' by next to nothing, and Bi's in Bi₂Se₃ by over half.", "The remaining notes are on the crystal's structure and ground state.", "Without spin–orbit coupling, the gap in r²SCAN+rVV10 of a compound of Pb, Bi or Po can be far wider than the real one, as it is in PbTe and Bi₂Te₃.", "With spin–orbit coupling a gap in r²SCAN+rVV10 is usually too narrow, so it needn't be nearer the real one than the gap without."], "caution": "Some of these results are doubtful; see the notes after them.", "structure": {"cell": {"a": 7.713, "b": 13.371, "c": 7.88, "beta": 108.95}, "sites": [["Li", "4g", 0, 0.1728, 0], ["Pb", "2c", 0, 0, 0.5], ["Pb", "4h", 0, 0.338, 0.5], ["Th", "2b", 0, 0.5, 0], ["Te", "4i", 0.2435, 0, 0.2365], ["Te", "8j", 0.2459, 0.3332, 0.2337]], "relaxed_in": "r²SCAN+rVV10", "starting_structure": "a calculated one from the Alexandria database"}, "values": {"sites": {"Li": {"Vzz_1e21_V_per_m2": -0.006, "asymmetry": 0.34, "Vzz_axis": "towards a neighbouring Te", "isotope": "7Li", "quadrupole_coupling_size_MHz": 0.0061, "highest_NQR_line_MHz": 0.0031}, "Pb1": {"Vzz_1e21_V_per_m2": 8.34, "asymmetry": 0.6}, "Pb2": {"Vzz_1e21_V_per_m2": -3.65, "asymmetry": 0.18}, "Th": {"Vzz_1e21_V_per_m2": 4.08, "asymmetry": 0.42, "isotope": "229Th", "quadrupole_coupling_size_MHz": 307, "highest_NQR_line_MHz": 89.2}, "Te1": {"Vzz_1e21_V_per_m2": 6.4, "asymmetry": 0.68}, "Te2": {"Vzz_1e21_V_per_m2": -5.61, "asymmetry": 0.97}}}, "ground_state": {"method": "r²SCAN+rVV10", "program": "dft", "energy_above_hull_meV_per_atom": 22, "magnetic_order": "none"}, "notes_on_the_results": {"notes": ["We haven't compared a gradient at Pb1, Pb2 and Th with measurement, so the known error doesn't cover it.", "Where the asymmetry is near 1, Vzz's sign and axis say little."]}, "run_times": {"this_property": ["r²SCAN+rVV10 single point with electric field gradients (12 atoms, 108 k-points): 11 s on 16 vCPUs (Intel Xeon)."]}}